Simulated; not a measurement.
{"formula": "HoAu3", "space_group": "Pmmn", "property": "relaxed structure and ground state", "method": {"name": "HSEsol", "program": "our DFT code", "in_general": "The crystal is relaxed with density functional theory in our DFT code, a plane-wave PAW code, using HSEsol, a hybrid of PBEsol with a quarter of exact exchange at short range, with spin. DFT starts from a learned potential's guess (PET-MAD or PET-OMat) where that lies near the starting structure, and from the starting structure too where the guess goes far. A few collinear magnetic orders are tried wherever a moment survives, and the relaxation keeps the starting symmetry unless such an order lowers it. All this is at 0 K, for perfectly ordered crystals, without zero-point energy, spin–orbit coupling, a Hubbard U or long-range dispersion forces. Here r²SCAN relaxes each crystal first and searches its magnetic orders. HSEsol then relaxes it again on a coarser k-mesh, and its energy is corrected to the usual mesh by the change that r²SCAN shows between the two. In HSE06, where we tested it, that leaves an error of about 2 meV per atom in an insulator, and up to 20 in a metal. Where both functionals give a crystal no moments and a gap of over 0.15 eV, and r²SCAN shows that the coarser mesh displaces its structure, that is corrected in the same way.", "caveats": ["Holding 4f in the core can leave false steps in formation energy against La and Lu, which keep it in the valence. We haven't measured them in HSEsol. A frozen 4f shell overstates the lanthanides' contraction. In our r²SCAN tests against measured cells, insulators' volumes were typically 2% too large with Pr or Nd and 1 to 2% too small with Dy to Tm, against 0.5% too large with Y, La or Lu.", "HSEsol keeps HSE06's screening length, which HSE06's authors chose partly by its agreement with 13 solids' measured band gaps.", "Our PAW files hold the 4f electrons of Ho in the core, as those of a trivalent ion, so its 4f moments and levels are left out unless a method treats that shell by name."]}, "notes": ["Ho is calculated as trivalent, with its 4f electrons held in the core, so their moment and levels are left out. Its PAW file is pslibrary's, regenerated by Quantum ESPRESSO 7.5's atomic code with an added f projector that was set by agreement with VASP.", "Holding 4f in the core can leave false steps in formation energy against La and Lu, which keep it in the valence. We haven't measured them in HSEsol. A frozen 4f shell overstates the lanthanides' contraction. In our r²SCAN tests against measured cells, insulators' volumes were typically 2% too large with Pr or Nd and 1 to 2% too small with Dy to Tm, against 0.5% too large with Y, La or Lu.", "HSEsol began from r²SCAN's result, and ran on a coarser k-mesh. Its energy is corrected to the usual mesh by the change that r²SCAN shows between the two, which in a metal leaves it uncertain by 5 to 20 meV per atom."], "values": {"volume_Å3_per_atom": 18.89, "density_g_per_cm3": 16.61, "formation_energy_eV_per_atom": -0.75, "band_gap_eV": 0.0, "magnetic_order_without_4f_moments": "none"}, "structure": {"origin_choice": 2, "cell": {"a": 4.945, "b": 6.065, "c": 5.04}, "sites": [["Ho", "2a", 0.25, 0.25, 0.1538], ["Au", "2b", 0.25, 0.75, 0.1658], ["Au", "4e", 0.25, -0.0074, 0.6585]], "relaxed_in": "HSEsol", "starting_structure": "a measured one from the Crystallography Open Database", "before_relaxation": {"space_group": "Pmmn", "origin_choice": 2, "cell": {"a": 4.966, "b": 6.06, "c": 5.086}, "sites": [["Ho", "2a", 0.25, 0.25, 0.155], ["Au", "2b", 0.25, 0.75, 0.155], ["Au", "4e", 0.25, 0, 0.655]]}}, "measured": ["Measured at an unlisted temperature: a = 4.966 Å, b = 6.060 Å and c = 5.086 Å (McMasters et al., Journal of the Less Common Metals, 1971; COD 1510499). The relaxed volume is 1.2% smaller. In the measured cell, the relaxed fractional coordinates put every atom within 0.06 Å of its measured place."], "notes_on_the_results": {"notes": ["Relaxed HoAu₃: space group Pmmn, 8 atoms in the primitive cell, 18.89 Å³ per atom, 16.61 g/cm³", "Neighbours: Ho has 12 Au at 2.94 to 3.03 Å [anticuboctahedron]. Au1 has 8 Au (2 at 2.89, 2 at 2.95 and 4 at 3.06 Å) and 4 Ho (2 at 2.95 and 2 at 3.03 Å) [anticuboctahedron]. Au2 has 8 Au at 2.89 to 3.12 Å and 4 Ho (1 at 2.94, 1 at 2.98 and 2 at 3.03 Å) [anticuboctahedron].", "Formation energy: −0.750 eV per atom, from hcp Ho (space group P6_3/mmc, with weak ferromagnetic 5d moments in HSEsol) and fcc Au (space group Fm-3m).", "Magnetism: no moments. Ho's 4f moment is left out, since its 4f electrons are held in the core. No lower state with moments came from a search in r²SCAN.", "r²SCAN had relaxed the crystal to 19.49 Å³ per atom.", "Band gap (HSEsol): none, so it is a metal."]}, "run_times": {"this_calculation": ["Our DFT code, r²SCAN single point, 7 runs (8 atoms): from 7 s (72 k-points, spin-polarised) to 21 s (588 k-points) on 4 vCPUs (AMD EPYC), summing to 85 s.", "Our DFT code, r²SCAN relaxation, 2 runs (8 atoms): 7 s (240 k-points, 5 steps) and 13 s (588 k-points, 6 steps) on 16 vCPUs (AMD EPYC).", "Our DFT code, HSEsol relaxation (8 atoms, 72 k-points, 5 steps): 3.7 min on 16 vCPUs (Intel Xeon).", "Together these used 70 vCPU-minutes."]}}